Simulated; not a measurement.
{"material": "amorphous Si₃₅Ge₃₁Se₃₄", "nominal_atomic_percent": {"Ge": 31.0, "Se": 34.0, "Si": 35.0}, "how_its_cells_were_made": "A learned potential (a NEP) cooled 6 melts of about 100 atoms (starting temperature 1200 K) at 0.7 K/ps, under 0.3 GPa, and another, PET-MAD, annealed them. VASP, in r²SCAN+rVV10 without spin, then relaxed each glass's atoms and volume at 0 K. The melts were cooled under a load, which was chosen to bring six trial glasses near their measured densities. So fast a quench leaves more disorder than a real glass has, and the composition may really crystallise or unmix.", "cell": "Number 3 of 6. One cell's values scatter about the glass's.", "atoms_in_the_cell": {"Ge": 31, "Se": 34, "Si": 35}, "structure": {"method": "A learned potential's quench, last relaxed in r²SCAN+rVV10 by our DFT code.", "cubic_cell_side_angstrom": 13.578, "positions_angstrom": {"Ge": [[2.54, 3.85, 8.06], [8.28, 6.16, 10.8], [1.13, 4.34, 6.12], [12.49, 3.14, 6.07], [3.03, 13.34, 3.91], [8.84, 5.01, 5.59], [6.3, 9.14, 9.17], [4.76, 2.95, 7.35], [1.17, 6.96, 3.62], [11.31, 5.0, 4.87], [7.25, 0.3, 12.55], [13.45, 4.96, 10.56], [4.99, 11.44, 6.7], [3.33, 6.12, 8.8], [7.83, 5.86, 8.37], [5.54, 4.98, 8.6], [9.0, 12.78, 0.21], [6.57, 7.87, 11.26], [1.21, 2.95, 9.9], [5.47, 7.94, 5.52], [3.84, 13.37, 13.45], [7.29, 9.58, 12.88], [3.83, 12.03, 2.0], [1.44, 1.6, 3.41], [2.88, 6.09, 11.18], [0.69, 6.86, 12.03], [2.43, 3.71, 4.17], [10.11, 6.54, 12.53], [10.58, 1.82, 2.66], [11.02, 0.73, 0.43], [0.91, 5.22, 0.41]], "Se": [[12.97, 7.7, 6.68], [5.15, 0.92, 4.19], [5.75, 1.24, 0.51], [5.81, 3.91, 10.76], [11.56, 1.19, 8.9], [12.64, 1.4, 4.17], [11.24, 8.17, 2.83], [9.85, 4.06, 3.14], [0.56, 12.75, 10.99], [1.72, 13.42, 7.45], [10.29, 7.68, 10.49], [12.32, 4.95, 1.38], [7.62, 7.49, 2.61], [4.44, 0.11, 9.97], [8.73, 12.56, 6.33], [5.18, 10.96, 12.53], [12.76, 10.83, 8.36], [2.74, 3.03, 11.76], [9.52, 11.33, 10.18], [6.38, 4.23, 3.95], [11.34, 3.9, 11.61], [8.88, 2.65, 6.37], [12.25, 11.18, 4.9], [9.23, 8.71, 6.35], [2.67, 10.31, 9.8], [8.45, 0.93, 3.37], [11.32, 9.77, 12.9], [9.37, 10.77, 3.23], [5.48, 5.29, 0.22], [13.02, 13.07, 0.94], [2.17, 1.61, 1.12], [8.72, 1.72, 11.35], [12.13, 5.14, 8.49], [1.06, 10.09, 13.42]], "Si": [[13.25, 1.18, 10.43], [5.99, 11.19, 2.69], [4.17, 9.68, 8.18], [2.32, 5.33, 2.38], [1.0, 2.97, 13.28], [13.49, 9.92, 6.38], [8.05, 12.44, 2.4], [1.4, 9.29, 3.38], [3.27, 8.15, 6.6], [6.84, 12.65, 7.63], [2.08, 9.95, 5.53], [4.64, 3.03, 4.92], [5.95, 1.09, 8.48], [1.13, 11.81, 8.97], [6.03, 10.25, 4.88], [7.26, 7.93, 7.27], [7.31, 11.31, 9.5], [10.93, 3.38, 9.29], [12.49, 6.32, 3.25], [1.39, 6.73, 5.96], [9.33, 10.86, 12.44], [5.81, 6.47, 3.66], [2.63, 10.0, 1.53], [7.3, 2.51, 9.78], [8.33, 10.54, 5.28], [12.48, 2.02, 12.5], [8.78, 3.65, 8.39], [4.32, 6.33, 1.91], [6.06, 12.47, 11.06], [4.23, 8.39, 0.86], [6.39, 9.15, 1.5], [12.69, 10.82, 0.88], [12.73, 9.89, 3.06], [4.66, 7.06, 12.5], [2.87, 12.12, 5.92]]}}, "density": {"method": "The volume that VASP's r²SCAN+rVV10 gave after the learned potential's quench.", "known_error": "It was about 4% under the measured density in 32 chalcogenide glasses and films.", "g_per_cm3": 3.93}, "thermal_conductivity": {"method": "Calculated by the harmonic theory of Allen and Feldman, in r²SCAN+rVV10 without spin, by our plane-wave PAW DFT code. That relaxed the cell's atoms again at its volume, to 0.003 eV/Å, and found its force constants by perturbation theory, at 300 eV and Γ. They were interpolated to 4×4×4 wavevectors, with the long-ranged forces of the Born charges. A mode's diffusivity sums its couplings to the others by the heat flux, and we gave that sum's delta function a Gaussian's standard deviation of 0.58 meV, which is four spacings of the lower half of the modes. The modes have Bose–Einstein statistics, and the structure is frozen at every temperature. Anharmonicity, the long free paths of sound waves, any electrons' heat and a film's interfaces are left out.", "known_error": "It usually reads low, and it failed its check on changes. For about 35 chalcogenide glasses and films at room temperature, it gave a median of about 0.75 of the measured value, and 0.6 to 1.15 for eight in ten. Most bulk selenides read about 0.7, as did Ge₂Sb₂Te₅, the best-measured film, while one laboratory's films and two Te-rich glasses mostly read high. It followed the changes among bulk Ge–Ga–Se glasses, but among like tellurides it did worse than assuming none. Other temperatures are unchecked, and many such glasses soften or crystallise below 600 K.", "at_300_k_w_per_m_k": 0.231, "along_x_y_and_z_at_300_k_w_per_m_k": [0.21, 0.23, 0.253], "by_temperature_w_per_m_k": {"100 K": 0.19, "150 K": 0.212, "200 K": 0.222, "250 K": 0.228, "300 K": 0.231, "400 K": 0.234, "500 K": 0.236, "600 K": 0.237}}, "dielectric_response": {"method": "Perturbation theory in r²SCAN+rVV10 by our DFT code, on one shifted k-point, with the ions' part from the harmonic modes at Γ. One soft mode can dominate that part in a cell.", "known_error": "These weren't checked against measurements, and defect levels in a quenched cell's gap can inflate them. In 99 chalcogenide cells the electronic constant was a median 6% above that of a method in VASP, and the static one 9%. In this cell, the program warned that the k-points may be too few for this response.", "electronic_dielectric_constant": 11.1, "static_dielectric_constant": 14.4, "mean_born_charges_e": {"Ge": 0.51, "Se": -1.64, "Si": 1.14}}, "run_times": ["r²SCAN+rVV10 relaxation, perturbation theory with a field and Allen–Feldman sums in our DFT code (100 atoms): 719 s on 16 vCPUs (AMD EPYC)."]}